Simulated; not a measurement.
{"formula": "Li3Fe2(PO4)3", "space_group": "R-3", "property": "magnetic ground state among collinear orders", "method": {"name": "r²SCAN+U (U = 2.5 eV on Fe)", "program": "dft", "known_error": "On oxides and halides with a U in our tests, it told rightly whether a magnet has a net moment or is an antiferromagnet in 158 of 184, missed measured ordered moments by 0.3 μB on average, and gave an order to 10 of 11 that really have none. Its competing phases and elements may have used one too. Put on one zero, their energies agreed within 0.13 meV per atom in nine of ten, but about one magnetic run in fifty ended in another state."}, "notes": ["The moments are spins alone, and a site's is that within a sphere whose radius is about 0.4 of its atom's shortest bond.", "A label such as Fe1 counts that element's sites, in the structure's order.", "A real form can lie above another if it is made at high pressure or temperature. DFT can also misrank two forms, as r²SCAN puts rutile above anatase, and hcp Co above bcc.", "In our tests on oxides, the gap in r²SCAN with a U missed measured ones by 0.5 eV on average, and was about as often too wide as too narrow."], "caution": "Some of these results are doubtful; see the notes after them.", "structure": {"cell": {"a": 8.336, "c": 22.517}, "sites": [["Li", "18f", 0.0206, 0.3825, 0.2147], ["Fe", "6c", 0, 0, 0.151], ["Fe", "6c", 0, 0, 0.3537], ["P", "18f", -0.0004, 0.7086, 0.25], ["O", "18f", 0.0031, 0.1981, 0.6932], ["O", "18f", 0.0506, 0.8362, 0.5882], ["O", "18f", 0.0927, 0.8545, 0.1986], ["O", "18f", 0.0973, 0.8655, 0.8974]], "relaxed_in": "r²SCAN+U (U = 2.5 eV on Fe)", "starting_structure": "a measured one from the Crystallography Open Database"}, "values": {"magnetic_order": "ferrimagnetic", "kind_of_order_is_decided_in_this_method": true, "net_moment_μB_per_formula_unit": 0.0, "site_moments_μB": {"Fe1": 4.06, "Fe2": -4.05, "O1": -0.07, "O2": -0.05, "O3": 0.07, "O4": 0.07}, "list_of_orders": [{"order": "the ground state's order (spins opposed in all of the Fe1–Fe2 pairs at 4.56 Å, none of the Fe1–Fe1 pairs at 4.86 Å and none of the Fe2–Fe2 pairs at 4.90 Å)", "energy_meV_per_magnetic_atom": -11.6}, {"order": "spins opposed in none of the Fe1–Fe2 pairs at 4.56 Å, all of the Fe1–Fe1 pairs at 4.86 Å and all of the Fe2–Fe2 pairs at 4.90 Å", "energy_meV_per_magnetic_atom": -9.9}, {"order": "spins opposed in all of the Fe1–Fe2 pairs at 4.56 Å, none of the Fe1–Fe1 pairs at 4.86 Å and all of the Fe2–Fe2 pairs at 4.90 Å", "energy_meV_per_magnetic_atom": -8.6}, {"order": "parallel spins", "energy_meV_per_magnetic_atom": 0}]}, "ground_state": {"method": "r²SCAN+U", "program": "dft", "energy_above_hull_meV_per_atom": 6}, "notes_on_the_results": {"notes": ["By their coarse meshes of k-points, the list's energies can be several meV off.", "The crystal lies 6 meV per atom above another structure of this formula, one from the Materials Project in space group P2_1/c.", "Its opposed Fe moments are equal, as in an antiferromagnet, and it counts as ferrimagnetic only because no symmetry relates their sites. Spins are opposed in all of the Fe1–Fe2 pairs at 4.56 Å and in none of the Fe1–Fe1 pairs at 4.86 Å.", "This is the lowest state found from 19 collinear starts. The list's distances and energies, per Fe, are from rougher runs with fewer k-points, on the structure relaxed from parallel spins. With the full k-points, and relaxed only where that promised a gain, this state lies 11.6 meV per Fe below parallel spins. Relaxing this order promised next to no gain, so its structure is the one to which the parallel start relaxed. The list leaves out further states, from −8.2 up."]}}